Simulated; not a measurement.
{"formula": "Ba3Ce2UP6", "space_group": "C2/m", "property": "magnetic ground state among collinear orders", "method": {"name": "r²SCAN+rVV10", "program": "dft", "known_error": "On compounds of Ce, Yb and the actinides in our tests, it told rightly whether a magnet has a net moment or is an antiferromagnet in 29 of 41, and gave moments to 30 of 43 that have no magnetic order. Its competing phases and elements may have used any of our builds. Put on one zero, their energies agreed within 0.13 meV per atom in nine of ten, but about one magnetic run in fifty ended in another state."}, "notes": ["The moments are spins alone, and a site's is that within a sphere whose radius is about 0.4 of its atom's shortest bond.", "A label such as P1 counts that element's sites, in the structure's order.", "The values with spin–orbit coupling rest on a further run, with no atom moved and the spins started along c. All the others leave it out. A small change in Ce's spin doesn't show that the coupling matters little.", "r²SCAN leaves the 4f electron of trivalent Ce at the Fermi level, which can make an insulator a metal. A partly filled 4f shell has several states in r²SCAN, and a calculation can end in one that is up to 0.1 eV per atom above the lowest.", "A partly filled 5f shell has several states in r²SCAN, and a calculation can end in one that is up to 0.1 eV per atom above the lowest, with another gap and another ranking of the magnetic orders. In our tests, r²SCAN's volumes for metals with moments on uranium ran from 4% too small to 7% too large.", "The moments on uranium are the spins alone, without the orbital moment, which opposes the spin and is usually as large or larger. The real moments on uranium, and their order, may be quite different, and in many such metals they vanish.", "r²SCAN+rVV10 can give a metal moments that are too large, or that the real one lacks, and can choose the wrong order.", "The moment on Ce is the spin alone, without the orbital moment, which opposes the spin and is usually larger."], "caution": "Some of these results are doubtful; see the notes after them.", "structure": {"cell": {"a": 7.388, "b": 12.793, "c": 7.674, "beta": 108.71}, "sites": [["Ba", "2a", 0, 0, 0], ["Ba", "4g", 0, 0.3308, 0], ["Ce", "4h", 0, 0.1662, 0.5], ["U", "2d", 0, 0.5, 0.5], ["P", "4i", 0.2496, 0, 0.7049], ["P", "8j", 0.2273, 0.3404, 0.7034]], "relaxed_in": "r²SCAN+rVV10", "starting_structure": "a calculated one from the Alexandria database"}, "values": {"magnetic_order": "antiferromagnetic", "kind_of_order_is_decided_in_this_method": true, "net_moment_μB_per_formula_unit": 0.0, "site_moments_μB": {"Ce": [0.62, -0.62], "U": [1.5, -1.5], "P1": [0.03, -0.03], "P2": [0.03, -0.03]}, "with_spin_orbit": {"sizes_of_spin_moments_μB": {"Ce": 0.59, "U": 1.34}}, "without_it_on_the_same_k_points": {"sizes_of_spin_moments_μB": {"Ce": 0.62, "U": 1.5}}, "list_of_orders": [{"order": "the ground state's order (spins opposed in none of the U–U pairs at 7.39 Å, all of the Ce–U pairs at 4.26 Å and none at 7.67 Å)", "energy_meV_per_magnetic_atom": -8.8}, {"order": "Ce opposed to U (spins opposed in none of the U–U pairs at 7.39 Å, all of the Ce–U pairs at 4.26 Å and all at 7.67 Å)", "energy_meV_per_magnetic_atom": -8.3}, {"order": "spins opposed in 2/3 of the U–U pairs at 7.39 Å, 2/3 of the Ce–U pairs at 4.26 Å and none at 7.67 Å", "energy_meV_per_magnetic_atom": -4.8}, {"order": "parallel spins", "energy_meV_per_magnetic_atom": 0}]}, "ground_state": {"method": "r²SCAN+rVV10", "program": "dft", "energy_above_hull_meV_per_atom": 10}, "notes_on_the_results": {"notes": ["By their coarse meshes of k-points, the list's energies can be several meV off.", "U spins are parallel out to 7.39 Å, and opposed in all of the U–U pairs at 7.67 Å and in all at 8.78 Å. Ce spins are parallel out to 7.39 Å, and opposed in all of the Ce–Ce pairs at 7.68 Å and in none at 8.53 Å.", "This is the lowest state found from 12 collinear starts. The list's distances and energies, per Ce or U atom, are from rougher runs with fewer k-points, on the structure relaxed from parallel spins. With the full k-points, and relaxed only where that promised a gain, this state lies 8.8 meV per Ce or U atom below parallel spins. Relaxing this order promised next to no gain, so its structure is the one to which the parallel start relaxed. The list leaves out further states, from −4.4 up.", "The ground state's Fermi level lies less than 0.1 eV above a gap of about 0.6 eV, with 2 electrons between them for every 24 atoms. DFT can miss strong correlation in the 5f bands of uranium, so the real states at the Fermi level may be quite different."]}}